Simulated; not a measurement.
{"material": "amorphous Si₆₈B₃₂ oxide", "family": "silicate glasses and oxynitrides", "design": {"base": "Si", "second": "B", "second_percent": 32, "third": null, "third_percent": 0, "fourth": null, "fourth_percent": 0, "nitrogen": 0}, "nominal_atomic_percent": {"B": 11.27, "O": 64.79, "Si": 23.94}, "method": "One cell of this glass, which learned potentials quenched from the melt and DFT then relaxed. One cell's values scatter about the glass's. Springs kept the hot anions from pairing. So fast a quench leaves more disorder than a real glass has, and the composition may really crystallise or unmix. VASP then calculated the cells in r²SCAN+rVV10 at one k-point, without spin. A cell counts as relaxed if no force is over 0.15 eV/Å. A learned potential proposes how the ions follow a strain or a field, and directions in which it slides are pinned. That can leave one cell's modulus a fifth too high. The moduli are Voigt's averages, an upper bound. Neighbours are counted within 1.32 times the cation's usual distance to its three nearest anions, and their means are over the cations. The mean bond length averages each kind of bond's median. The formation energy is from the elements' crystals and molecules, whose runs had their own cutoff and k-meshes, with no correction. The electrons' responses are plain r²SCAN's. The spectrum is of independent electrons on a finer mesh, with the empty bands raised by HSE06's shift. Tauc's line is fitted where α is 30,000 to 200,000 per cm, and no gap is given where it ends well below the cells' lowest transitions. The index is at 633 nm, from ε∞ in a finite field, with that spectrum's dispersion.", "check_against_measurements": {"summary": "Against measurements on dense films and bulk glasses of oxides and oxynitrides, this method's mean error, and its root-mean-square error in a change, were: density 1% low and 5% (45 cases); Young's modulus 18% low and 21% (29 cases); index 1% high and 3% (34 cases); dielectric constant κ 3% low and 37% (76 cases); Tauc gap 13% low and 23% (31 cases, and 1 with no value). Over amorphous materials of all sorts, they were 1% high and 2% for 50 bond lengths, and 1% high and 13% for 53 coordination numbers. No formation energy or thermal conductivity was compared.", "properties": {"density": {"bar": "met", "least_change_taken_as_resolved": "12%"}, "Young's modulus": {"bar": "missed, with an error in a change of 21% (23% among films), against a bar of 11% and 64% for predicting no change", "least_change_taken_as_resolved": "26%"}, "refractive index": {"bar": "missed, with an error in a change of 4.1% among films, against a bar of 3.5% and 19% for predicting no change", "least_change_taken_as_resolved": "7%"}, "dielectric constant κ": {"bar": "missed, with an error in a change of 37% (45% among films), against a bar of 15% and 90% for predicting no change", "least_change_taken_as_resolved": "45%"}, "Tauc gap": {"bar": "missed, with an error in a change of 23%, against a bar of 9% and 39% for predicting no change", "least_change_taken_as_resolved": "26%"}, "mean bond length": {"bar": "missed, with an error in a change of 2.7% among films, against a bar of 2% and 22% for predicting no change", "least_change_taken_as_resolved": "4%"}, "mean coordination number": {"bar": "missed, with an error in a change of 13% (15% among films), against a bar of 10% and 69% for predicting no change", "least_change_taken_as_resolved": "17%"}}}, "atoms_in_the_cell": {"B": 12, "O": 66, "Si": 24}, "density_g_per_cm3": 2.209, "youngs_modulus_gpa": 53.452, "mean_coordination": 3.639, "mean_bond_length_angstrom": 1.553, "formation_energy_ev_per_atom": -2.844, "bulk_modulus_gpa": 35.213, "shear_modulus_gpa": 21.432, "failures": [], "structure_from_the_learned_potential": {"cubic_cell_side_angstrom": 11.176, "positions_angstrom": {"B": [[7.329, 9.98, 7.387], [0.898, 2.877, 10.53], [2.591, 6.606, 10.839], [2.503, 5.387, 3.459], [0.015, 5.265, 8.763], [7.1, 2.035, 8.55], [9.126, 5.268, 7.657], [9.177, 5.112, 10.016], [10.336, 8.636, 7.609], [5.522, 6.734, 7.645], [8.239, 2.213, 1.72], [10.534, 3.243, 1.162]], "O": [[6.833, 5.13, 1.982], [4.996, 7.955, 7.902], [5.91, 4.52, 10.811], [5.957, 6.461, 6.396], [8.062, 1.128, 2.527], [0.598, 0.56, 5.833], [3.58, 2.467, 5.001], [3.793, 10.965, 5.173], [8.466, 11.134, 4.912], [8.457, 5.133, 8.857], [3.76, 5.981, 10.565], [1.916, 0.332, 3.486], [7.233, 2.731, 0.977], [8.422, 7.212, 2.219], [6.409, 3.982, 5.613], [9.561, 10.907, 10.508], [6.135, 7.115, 10.936], [1.092, 2.699, 4.363], [8.384, 2.457, 4.779], [7.473, 2.196, 7.248], [6.551, 9.65, 3.913], [10.471, 1.014, 3.617], [10.49, 5.115, 7.608], [3.543, 1.12, 9.737], [6.241, 9.384, 1.27], [10.547, 5.301, 9.98], [1.669, 6.022, 0.482], [7.407, 6.078, 4.317], [11.031, 7.654, 3.04], [10.894, 2.585, 11.172], [4.19, 1.37, 7.253], [9.738, 7.671, 8.063], [6.022, 10.366, 7.56], [5.863, 2.305, 9.04], [1.397, 5.208, 8.712], [11.039, 9.617, 7.131], [2.643, 4.499, 2.42], [8.447, 5.381, 6.508], [5.583, 5.802, 8.627], [1.017, 2.716, 9.182], [1.561, 0.156, 8.222], [8.042, 1.55, 9.419], [1.973, 9.058, 4.161], [1.958, 3.413, 0.052], [9.047, 8.728, 4.215], [7.642, 9.172, 6.335], [9.426, 2.886, 1.84], [2.333, 7.867, 10.388], [1.803, 3.419, 6.758], [10.235, 0.771, 8.083], [1.674, 8.801, 1.585], [2.291, 6.701, 3.197], [3.542, 3.529, 8.682], [11.007, 8.762, 10.809], [3.6, 9.919, 8.64], [8.29, 10.321, 8.277], [8.245, 8.666, 10.812], [4.145, 9.741, 2.902], [9.627, 9.48, 1.696], [5.861, 9.484, 9.93], [0.127, 4.24, 1.688], [5.746, 7.428, 2.814], [5.938, 1.412, 5.256], [8.57, 4.85, 0.023], [2.547, 4.921, 4.737], [1.926, 10.406, 10.67]], "Si": [[2.276, 3.394, 5.217], [5.324, 5.895, 10.221], [9.596, 9.454, 0.065], [2.651, 10.998, 9.35], [8.893, 1.157, 3.932], [9.045, 0.33, 9.092], [7.084, 6.477, 2.809], [1.408, 8.95, 11.173], [2.978, 10.322, 3.914], [4.313, 2.099, 8.689], [7.042, 5.467, 5.743], [7.88, 9.645, 4.816], [0.743, 1.122, 4.311], [1.43, 8.042, 3.0], [1.632, 4.553, 1.158], [4.377, 1.228, 5.662], [9.549, 8.249, 2.769], [5.621, 9.061, 2.733], [1.979, 3.736, 8.319], [7.152, 4.315, 0.628], [7.052, 2.506, 5.712], [0.268, 0.036, 7.309], [6.639, 8.651, 11.056], [5.099, 9.426, 8.516]]}}, "structure_relaxed_by_dft": {"cubic_cell_side_angstrom": 11.182, "positions_angstrom": {"B": [[7.333, 10.009, 7.396], [0.892, 2.869, 10.529], [2.586, 6.612, 10.836], [2.492, 5.392, 3.458], [0.023, 5.273, 8.77], [7.113, 2.049, 8.554], [9.136, 5.257, 7.653], [9.183, 5.101, 10.023], [10.357, 8.639, 7.631], [5.528, 6.75, 7.639], [8.232, 2.199, 1.721], [10.527, 3.237, 1.155]], "O": [[6.84, 5.129, 1.977], [5.016, 7.98, 7.885], [5.907, 4.522, 10.813], [5.965, 6.461, 6.391], [8.055, 1.11, 2.532], [0.603, 0.561, 5.836], [3.578, 2.472, 5.004], [3.787, 10.977, 5.181], [8.467, 11.131, 4.92], [8.468, 5.112, 8.855], [3.76, 5.996, 10.558], [1.912, 0.323, 3.485], [7.225, 2.724, 0.978], [8.424, 7.218, 2.219], [6.414, 3.982, 5.614], [9.563, 10.916, 10.523], [6.14, 7.114, 10.951], [1.083, 2.693, 4.363], [8.388, 2.449, 4.775], [7.48, 2.198, 7.248], [6.56, 9.641, 3.918], [10.471, 0.992, 3.616], [10.506, 5.128, 7.609], [3.541, 1.132, 9.743], [6.236, 9.384, 1.267], [10.554, 5.304, 9.988], [1.666, 6.019, 0.473], [7.417, 6.074, 4.313], [11.039, 7.66, 3.039], [10.888, 2.579, 11.165], [4.19, 1.374, 7.26], [9.772, 7.678, 8.109], [6.023, 10.4, 7.564], [5.871, 2.308, 9.04], [1.409, 5.213, 8.727], [11.035, 9.631, 7.141], [2.633, 4.5, 2.416], [8.455, 5.385, 6.507], [5.588, 5.826, 8.631], [1.022, 2.717, 9.177], [1.575, 0.151, 8.216], [8.066, 1.579, 9.426], [1.977, 9.06, 4.172], [1.951, 3.406, 0.051], [9.052, 8.722, 4.225], [7.643, 9.184, 6.351], [9.424, 2.865, 1.832], [2.32, 7.876, 10.391], [1.806, 3.419, 6.762], [10.254, 0.783, 8.098], [1.68, 8.812, 1.589], [2.293, 6.709, 3.195], [3.553, 3.54, 8.685], [11.009, 8.772, 10.824], [3.612, 9.926, 8.672], [8.294, 10.356, 8.285], [8.254, 8.668, 10.829], [4.148, 9.739, 2.911], [9.625, 9.494, 1.711], [5.885, 9.482, 9.923], [0.117, 4.24, 1.674], [5.75, 7.426, 2.812], [5.94, 1.411, 5.259], [8.568, 4.838, 0.021], [2.525, 4.921, 4.737], [1.917, 10.42, 10.675]], "Si": [[2.267, 3.393, 5.218], [5.324, 5.901, 10.226], [9.599, 9.464, 0.077], [2.654, 11.01, 9.36], [8.893, 1.144, 3.934], [9.059, 0.348, 9.107], [7.089, 6.474, 2.807], [1.405, 8.963, 0.001], [2.981, 10.326, 3.92], [4.32, 2.107, 8.695], [7.05, 5.466, 5.739], [7.884, 9.639, 4.828], [0.738, 1.115, 4.308], [1.433, 8.048, 3.004], [1.626, 4.552, 1.153], [4.379, 1.233, 5.668], [9.554, 8.25, 2.774], [5.625, 9.061, 2.735], [1.987, 3.742, 8.322], [7.148, 4.307, 0.625], [7.057, 2.504, 5.713], [0.273, 0.042, 7.314], [6.648, 8.65, 11.062], [5.11, 9.442, 8.514]]}}, "run_times": ["melt and quench on the learned potential PET-MAD-S 1.6, 6 runs (97 to 102 atoms): 2,838 to 7,536 s each on 4 vCPUs (AMD EPYC, Intel Xeon).", "r²SCAN+rVV10 relaxation in VASP, 6 runs (97 to 102 atoms): 224 to 1,117 s each on 16 vCPUs (AMD EPYC, Intel Xeon).", "r²SCAN response to a field in VASP, 4 runs (97 to 102 atoms): 716 to 1,279 s each on 16 vCPUs (AMD EPYC, Intel Xeon).", "r²SCAN+rVV10 force constants in VASP, 4 runs (97 to 102 atoms): 377 to 779 s each on 16 vCPUs (AMD EPYC, Intel Xeon).", "r²SCAN+rVV10 elastic constants in VASP, 6 runs (97 to 102 atoms): 709 to 1,104 s each on 16 vCPUs (AMD EPYC, Intel Xeon).", "HSE06 levels in VASP, 4 runs (97 to 102 atoms): 144 to 156 s each on 16 vCPUs (AMD EPYC, Intel Xeon).", "r²SCAN optical spectrum in VASP, 4 runs (97 to 102 atoms): 311 to 654 s each on 16 vCPUs (AMD EPYC, Intel Xeon).", "r²SCAN response to a field in VASP (again, by damped steps, as the Born charges had missed their sum rule) (102 atoms): 1,024 s on 16 vCPUs (Intel Xeon)."]}